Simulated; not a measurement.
{"formula": "YRhPtAu", "space_group": "Pmmm", "property": "Mössbauer parameters", "of": {"nucleus": "197Au"}, "method": {"name": "r²SCAN", "program": "dft", "known_error": "Those of linear gold(I) were 11 to 38% too small, and those of square-planar gold(III) up to 1.9 mm/s off, most of all where the measured one is near zero."}, "notes": ["Spin–orbit coupling is left out, which can move the gradients at and beside Pt and Au. In our tests it moved some heavy elements' by next to nothing, and Bi's in Bi₂Se₃ by over half.", "The line was fitted to shifts from −1.47 to +2.45 mm/s, so one outside that range may be further off."], "structure": {"cell": {"a": 3.99, "b": 4.147, "c": 4.216}, "sites": [["Y", "1a", 0, 0, 0], ["Rh", "1f", 0.5, 0.5, 0], ["Pt", "1d", 0.5, 0, 0.5], ["Au", "1g", 0, 0.5, 0.5]], "relaxed_in": "r²SCAN", "starting_structure": "a calculated one from the Alexandria database"}, "values": {"sites": {"Au": {"isomer_shift_mm_per_s": null, "quadrupole_splitting_mm_per_s": -1.45, "Vzz_1e21_V_per_m2": -13.7, "asymmetry": 0.06, "Vzz_axis": "along a"}}}, "ground_state": {"method": "r²SCAN", "program": "dft", "energy_above_hull_meV_per_atom": 11, "magnetic_order": "none"}, "notes_on_the_results": {"notes": ["The parameters are for atoms at rest. Velocities are for the γ ray of 77.3 keV. The splitting has the sign of eQVzz, for the ground level's tabulated quadrupole moment Q of +547 mb (Stone, IAEA, INDC(NDS)-0833, 2021).", "At Au the isomer shift comes out as +2.82 mm/s.", "By Löwdin's projections in the DFT code, Au's d orbitals hold 9.59 electrons, and dxy + dx²−y² − (dxz + dyz)/2 − dz² is −0.01, with z along the axis of Vzz. These counts move charge from anions to cations, so they compare only between sites with like neighbours, and to about 0.03 electron. A positive imbalance makes Vzz more positive, but uneven p orbitals, which aren't counted, often outweigh it.", "The isomer shift is against a source in Pt, from the density at the nucleus by a straight line that is fitted to the measured shifts of 12 sites. It misses those by nearly a fifth of their range, so the shift isn't given as a value."]}, "run_times": {"this_property": ["r²SCAN single point with electric field gradients (4 atoms, 14,440 k-points): 2.8 min on 4 vCPUs (Intel Xeon).", "r²SCAN single point with electric field gradients on a coarser k-mesh as a check (4 atoms, 5,488 k-points): 27 s on 4 vCPUs (AMD EPYC).", "r²SCAN single point (4 atoms, 2,904 k-points): 28 s on 4 vCPUs (AMD EPYC).", "Together these used 15 vCPU-minutes."]}}